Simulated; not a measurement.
{"formula": "Sc4AgAl12", "space_group": "Im-3m", "property": "optical response and colour of a metal", "method": {"name": "r²SCAN", "program": "dft", "known_error": "In our tests on 21 metals, its reflectance near 633 nm missed the measured one by 4 percentage points in the median, but by 19 to 28 in copper, TiN and AuAl₂, and in an earlier test by 38 in VN."}, "notes": ["The spectrum is that of independent particles, without local fields or spin–orbit coupling. The free electrons' damping isn't calculated, but taken as 0.1 eV. The transitions between bands are smeared by 0.1 eV, and their lifetimes, which would smooth peaks and dips, are left out.", "A reflectance is a flat surface's at normal incidence, and the colour is that of its mirror reflection in daylight. They and ε are means over polarisations. The film is free-standing and has that mean ε, and the sunlight is AM1.5G. The sphere is far smaller than the wavelength, and a value for a range is a mean over photon energy. The dip is the lowest clear local minimum from 390 to 750 nm, and its place is only rough.", "The lowest plasmon is taken as the first energy at which ε₁ rises through zero with an ε₂ under 2, or under 5 if that zero is sharp. The strongest peak of energy loss can lie far higher. Over 8 eV ε₁ often grazes zero, so the plasmon can be many eV wide, and another zero could have counted. Its energy hasn't been tested against measurement."], "values": {"unscreened_plasma_energy_of_free_electrons_eV": 3.35, "lowest_plasmon_eV": 14.93, "interband_onset_eV": null, "reflectance_percent": {"450 nm": 55, "550 nm": 63, "633 nm": 64, "650 nm": 64}, "permittivity_at_633_nm": {"ε1": -6.0, "ε2": 32}, "dip_in_reflectance": {"wavelength_nm": 460, "reflectance_percent": 54}, "interband_ε2": {"0.5 eV": 87, "0.75 eV": 48, "1 eV": 41, "1.25 eV": 34, "1.5 eV": 36, "2 eV": 31, "3 eV": 20, "5 eV": 9.6}, "plasmonic_quality_−ε1/ε2_at_633_nm": 0.19, "colour_CIELAB": {"L*": 83, "a*": 0, "b*": 7, "C*": 7}, "sunlight_absorbed_by_an_opaque_piece_percent": 37, "daylight_through_a_10_nm_film_percent": 18, "absorption_of_a_small_sphere_in_water_um2_per_um3": {"400 to 700 nm": 12, "700 to 1350 nm": 3.9}, "mean_interband_ε2_from_800_to_2500_nm": 44}, "structure": {"cell": {"a": 8.422}, "sites": [["Sc", "8c", 0.25, 0.25, 0.25], ["Ag", "2a", 0, 0, 0], ["Al", "12d", 0.25, 0, 0.5], ["Al", "12e", 0.2989, 0, 0]], "relaxed_in": "r²SCAN", "starting_structure": "a calculated one from the Alexandria database"}, "ground_state": {"method": "r²SCAN", "program": "dft", "energy_above_hull_meV_per_atom": 73, "magnetic_order": "none"}, "notes_on_the_results": {"notes": ["The mean ε₁ first rises through zero at 1.17 eV, but with an ε₂ of 35 that is too damped to count as a plasmon. The lowest zero that is sharp, or has little loss, is the plasmon at 14.93 eV.", "The mean ε₂ of the transitions between bands is already over 1 at 0.3 eV, the lowest energy that is looked at, so no onset is given. A clear window, in which it stays under 1 just above the plasmon, is looked for only where the plasmon lies under 5 eV.", "The absorption of a small sphere of it in water has no strong, clear peak between 0.5 and 5 eV, but rises to 47 μm² per μm³ by 5 eV. The sphere's plasmon needs ε₁ near −3.5 and a small ε₂."]}, "run_times": {"this_property": ["r²SCAN single point with independent-particle optics (17 atoms, 6×6×6 k-mesh, 159 bands, k·p interpolation between the k-points): 59 s on 4 vCPUs (AMD EPYC)."]}}